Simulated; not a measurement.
{"formula": "Cs3Au2Br", "space_group": "Immm", "property": "effective masses", "method": {"name": "r²SCAN without spin–orbit coupling or phonons, as the bare bands' conductivity masses, averaged over each edge's carriers at 300 K", "program": "The DFT code and BoltzTraP2 26.3.1", "known_error": "In our tests against HSE06 with spin–orbit coupling, r²SCAN's mean masses were 8% off for the electrons of 12 semiconductors and 13% off for the holes of nine, which were mostly too light."}, "notes": ["A carrier's mass is the harmonic mean over directions.", "The distance to the next band is the least at one k-point, among the states within 0.1 eV of the edge.", "Spin–orbit coupling on its heavy atoms can change the masses markedly.", "Coordinates of k are in the reciprocal axes of the conventional cell.", "The remaining notes are on the crystal's structure and ground state.", "In an intermetallic compound, boride, carbide or silicide of a transition metal, the gap in r²SCAN can be too wide as well as too narrow."], "structure": {"cell": {"a": 5.147, "b": 7.288, "c": 15.505}, "sites": [["Cs", "2a", 0, 0, 0], ["Cs", "4i", 0, 0, 0.334], ["Au", "4j", 0.5, 0, 0.1666], ["Br", "2d", 0.5, 0, 0.5]], "relaxed_in": "r²SCAN", "starting_structure": "a calculated one from the Alexandria database"}, "values": {"electron_mass_mₑ": 0.58, "electron_masses_by_direction_mₑ": {"along b": 0.48, "along c": 0.63, "along a": 0.66}, "electron_density_of_states_mass_mₑ": 0.89, "effective_density_of_conduction_states_at_300_K_per_cm3": 2.1e+19, "conduction_bottom_at": "near k = (0, 0.55, 0)", "distance_to_the_next_conduction_band_eV": 0.44, "hole_mass_mₑ": 1.3, "hole_masses_by_direction_mₑ": {"along b": 0.82, "along a": 1.0, "along c": 16}, "hole_density_of_states_mass_mₑ": 2.6, "effective_density_of_valence_states_at_300_K_per_cm3": 1e+20, "valence_top_at": "zone-boundary point k = (0.5, 0.5, 0.5)", "distance_to_the_next_valence_band_eV": 0.1}, "ground_state": {"method": "r²SCAN", "program": "dft", "energy_above_hull_meV_per_atom": 46, "magnetic_order": "none"}, "run_times": {"this_property": ["r²SCAN single point with band energies (6 atoms, 48 k-points, bands at 40 k-points): 20 s on 4 vCPUs (Intel Xeon).", "r²SCAN single point with band energies, 4 runs (6 atoms, 48 k-points): from 9 s (bands at 251 k-points) to 19 s (bands at 320 k-points) on 16 vCPUs (Intel Xeon), summing to 49 s.", "BoltzTraP2, band interpolation and Boltzmann transport (6 atoms, 4 bands, 473 irreducible k-points): 5 s on 4 vCPUs (AMD EPYC).", "Together these used 15 vCPU-minutes."]}}